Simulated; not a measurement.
{"formula": "Sr2MgTeO6", "space_group": "C2/m", "property": "surface energy and band edges", "of": {"face": "(3 1 -1)", "termination": "O, with O at 0.26 Å beneath it as cut"}, "method": {"name": "r²SCAN on a slab, with HSE06 for the band edges that are marked so", "program": "dft", "known_error": "In our tests on ten faces, ionisation energies were on average 0.4 eV off in HSE06 and 0.8 in r²SCAN, and up to 1.1 and 1.7 too low (MgO), and seven faces' affinities 0.3 and 0.4 eV off on average, and up to 0.9 and 1.2; the surface energy is untested."}, "notes": ["The band edges are the crystal's own, and leave out the face's states in the gap.", "The cut isn't flat, but goes round some atoms.", "The cut breaks 27.0 Sr–O (2.66 to 3.07 Å) and 9.0 Mg–O (2.06 to 2.07 Å) bonds per nm², for the two new faces together.", "The slab is bare and stoichiometric. A learned potential (PET-OMat) chose its cut and starting positions, from which r²SCAN relaxed it, with its middle held. A reconstruction may have been missed.", "The values leave out spin–orbit coupling.", "The remaining notes are on the crystal's structure and ground state.", "The gap in r²SCAN is typically 20 to 30% too narrow, by our tests."], "caution": "Some of these results are doubtful; see the notes after them.", "structure": {"cell": {"a": 9.694, "b": 5.596, "c": 5.63, "beta": 125.43}, "sites": [["Sr", "4i", 0.2499, 0, 0.7481], ["Mg", "2a", 0, 0, 0], ["Te", "2d", 0, 0.5, 0.5], ["O", "4i", 0.2594, 0, 0.2133], ["O", "8j", 0.024, 0.2584, 0.2842]], "relaxed_in": "r²SCAN", "starting_structure": "a calculated one from the Materials Project", "slab": {"atoms": 60, "thickness_A": 16.8, "surface_cell": {"a": 5.6, "b": 7.94, "gamma": 90.3}}}, "values": {"surface_energy_J_per_m2": 1.4, "ionisation_energy_eV": 6.85, "electron_affinity_eV": 3.31, "ionisation_energy_hse06_eV": 7.63, "electron_affinity_hse06_eV": 3.04, "gap_at_face_eV": 2.8, "filled_surface_states_above_valence_top_eV": 0.6, "empty_surface_states_below_conduction_bottom_eV": 0.13, "tensile_surface_stress_averaged_over_directions_N_per_m": -0.1, "outer_atoms_move_out_from_slab_middle_A": {"O": -0.21}}, "ground_state": {"method": "r²SCAN", "program": "dft", "energy_above_hull_meV_per_atom": 0, "magnetic_order": "none"}, "notes_on_the_results": {"notes": ["The surface stress isn't converged with thickness: a thinner slab gives -0.4 N/m."]}, "run_times": {"this_property": ["The learned potential PET-OMat, first guess at the structure, which DFT may not use (10 atoms): 14 s on 4 vCPUs (AMD EPYC).", "The learned potential PET-OMat, screening and relaxations of candidate slabs, 4 runs (at most 128 atoms): from 88 s (1 face) to 9.6 min (12 faces) on 16 vCPUs (AMD EPYC), summing to 15 min.", "r²SCAN relaxation in a fixed cell, 6 runs (cell with vacuum): from 24 s (40 atoms, 9 k-points, 9 steps) to 57 s (100 atoms, 6 k-points, 7 steps) on 16 vCPUs (AMD EPYC), summing to 3.7 min.", "r²SCAN single point, 11 runs: from 9 s (20 atoms, 72 k-points) to 55 s (100 atoms, 12 k-points, cell with vacuum) on 16 vCPUs (AMD EPYC), summing to 4.6 min.", "r²SCAN single point (10 atoms, 108 k-points): 14 s on 4 vCPUs (AMD EPYC).", "r²SCAN single point with band energies, 3 runs (12 k-points, cell with vacuum): from 76 s (60 atoms, bands at 29 k-points) to 2.4 min (100 atoms, bands at 22 k-points) on 16 vCPUs (AMD EPYC), summing to 5.6 min.", "r²SCAN single point with band energies, 2 runs (10 atoms, bands at 1 k-point): 6 s (48 k-points) and 9 s (60 k-points) on 4 vCPUs (AMD EPYC).", "HSE06 single point with band energies (10 atoms, 48 k-points, bands at 2 k-points): 16 s on 16 vCPUs (AMD EPYC).", "HSE06 single point, 3 runs (6 k-points, cell with vacuum): from 7.2 min (40 atoms) to 40 min (60 atoms) on 16 vCPUs (AMD EPYC), summing to 81 min.", "Together these used 30 vCPU-hours.", "These runs were for 3 cuts of its faces together."]}}